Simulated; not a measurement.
{"material": "amorphous Ti₆₀Zr₄₀", "nominal_atomic_percent": {"Ti": 60.0, "Zr": 40.0}, "how_its_cells_were_made": "The learned potential PET-MAD-S 1.6 cooled 6 melts of about 100 atoms (starting temperature 1600 to 1800 K) at 14 to 130 K/ps, with its pressure corrected to DFT's, to 45% of their starting temperature, and then to 300 K in a few ps. VASP, in r²SCAN at one k-point, without spin, then relaxed each glass's atoms and volume at 0 K. So fast a quench leaves more disorder than a real glass has, and the composition may really crystallise or unmix.", "cell": "Number 3 of 4. One cell's values scatter about the glass's.", "atoms_in_the_cell": {"Ti": 60, "Zr": 40}, "structure": {"method": "A learned potential's quench, relaxed in r²SCAN by VASP.", "cubic_cell_side_angstrom": 12.531, "positions_angstrom": {"Ti": [[11.45, 8.78, 2.6], [9.62, 4.93, 4.91], [0.49, 2.26, 1.23], [3.14, 0.28, 3.26], [9.15, 10.48, 8.0], [7.51, 1.06, 1.57], [10.51, 7.61, 4.87], [6.45, 9.21, 7.7], [4.5, 4.1, 4.37], [11.17, 0.22, 9.04], [10.96, 2.31, 4.65], [1.55, 3.9, 7.6], [6.37, 9.24, 4.91], [7.95, 1.61, 11.42], [1.84, 0.04, 0.83], [3.38, 2.8, 1.95], [11.04, 1.34, 11.87], [1.29, 10.58, 2.91], [9.11, 11.19, 1.69], [0.84, 7.2, 7.43], [4.63, 0.61, 1.06], [4.43, 11.84, 8.09], [0.5, 0.8, 3.51], [1.92, 8.1, 1.94], [5.9, 1.11, 9.69], [0.51, 12.18, 10.93], [4.29, 4.43, 7.12], [8.02, 7.46, 6.06], [7.75, 6.8, 0.55], [10.35, 1.22, 2.04], [8.57, 2.42, 6.21], [11.78, 5.05, 8.84], [9.78, 8.89, 0.18], [0.42, 1.43, 6.29], [5.4, 2.51, 11.89], [1.51, 0.12, 8.4], [7.01, 11.17, 9.43], [8.57, 3.18, 3.32], [4.17, 4.76, 12.4], [7.11, 11.72, 6.68], [0.22, 2.29, 9.67], [8.58, 8.78, 2.76], [5.16, 6.8, 5.73], [0.6, 8.68, 4.99], [1.02, 9.66, 12.18], [7.29, 9.52, 0.23], [7.1, 4.53, 11.05], [6.25, 11.85, 12.1], [4.68, 4.2, 9.76], [5.83, 1.67, 6.9], [3.5, 1.99, 8.65], [8.5, 0.81, 8.48], [9.2, 9.96, 5.34], [11.39, 3.97, 2.59], [10.41, 0.07, 6.37], [7.1, 3.33, 8.6], [9.22, 5.05, 7.75], [11.05, 2.78, 7.44], [0.17, 6.47, 3.44], [1.99, 4.96, 10.2]], "Zr": [[6.55, 6.25, 8.39], [8.39, 0.1, 4.22], [2.48, 6.16, 5.38], [9.65, 6.09, 10.75], [8.1, 8.48, 10.06], [9.22, 3.69, 0.47], [11.98, 10.2, 7.3], [6.32, 4.09, 1.69], [11.71, 11.26, 0.94], [9.82, 3.07, 9.96], [12.06, 7.16, 0.38], [3.81, 5.89, 2.62], [3.16, 1.8, 5.81], [4.68, 11.6, 5.23], [1.48, 4.9, 1.27], [6.19, 11.05, 2.62], [10.33, 7.7, 7.87], [2.76, 7.37, 11.89], [3.51, 6.92, 8.69], [3.7, 10.38, 0.71], [5.23, 8.11, 1.49], [11.21, 9.79, 10.25], [6.96, 6.52, 3.54], [12.05, 4.26, 11.74], [6.9, 4.39, 5.74], [3.47, 9.12, 6.84], [11.38, 11.18, 4.13], [0.27, 7.38, 10.11], [4.87, 9.48, 10.26], [2.45, 2.44, 11.52], [1.34, 3.54, 4.14], [3.44, 12.18, 10.8], [9.18, 11.58, 11.33], [3.63, 9.05, 3.95], [1.89, 9.86, 9.38], [5.86, 1.68, 3.84], [9.8, 6.16, 2.21], [1.67, 11.36, 5.7], [12.03, 5.18, 5.95], [5.59, 6.88, 11.16]]}}, "density": {"method": "The volume that VASP's r²SCAN gave after the learned potential's quench.", "known_error": "Against 31 measured amorphous metals it was 3% high on average, and its root-mean-square error in a change was 9%.", "g_per_cm3": 5.5}, "resistivity": {"method": "Calculated by the Kubo–Greenwood formula, in r²SCAN without spin, by our plane-wave PAW DFT code, at 500 eV on a shifted 3×3×3 mesh. The formula's delta function is broadened to a half-width of 0.1 eV at 1/e of its height. The conductivity is averaged over the axes. The structure is VASP's relaxed one, with no thermal motion, so the temperature enters only by the Fermi function. Spin–orbit coupling, localisation beyond the cell, and a real sample's impurities, voids and surfaces are left out.", "known_error": "It narrowly missed our bar on 93 measured amorphous metals with under 40% of Mn, Fe and Co. It was about 10% low on average, and the root-mean-square error of the logarithm was 26% (32% among films), against 53% for one constant. By a split made afterwards, the 71 that are based on transition metals give 21% against 28%, with 83% of clearly different pairs in the right order, where our bar is 85%. All ten that measure over 300 µΩ cm came out at 0.4 to 0.7 of that. Only one of the 93 held nitrogen, and none was a boride or phosphide of an early transition metal.", "at_300_k_microohm_cm": 160.0, "at_other_broadenings_microohm_cm": {"0.05 eV": 161.0, "0.2 eV": 160.0, "0.4 eV": 153.0}, "notes_on_the_results": {"cautions": ["Among the checked alloys that were calculated at 100 to 200 µΩ cm, one constant did as well as this method (22%), so a small difference from another such alloy may not be real."]}}, "density_of_states": {"method": "Our sums over the same levels, in r²SCAN without spin, by our plane-wave PAW DFT code, each broadened by exp(−x²/s²) with s = 0.15 eV, and counting both spins.", "known_error": "It wasn't checked against measurements. A measured Sommerfeld coefficient is larger than the bare one, by the electrons' coupling to vibrations and spins.", "at_the_fermi_level_per_ev_and_atom": 1.3}, "run_times": ["r²SCAN ground state and Kubo–Greenwood sums in our DFT code (100 atoms): 365 s on 16 vCPUs (AMD EPYC)."]}